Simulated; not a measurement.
{"formula": "Mg3Pd6Pt", "space_group": "P2_1/m", "property": "relaxed structure and formation energy", "method": {"name": "r²SCAN", "program": "dft", "known_error": "On alloys and other crystals with few anions or none in our tests, it missed measured formation enthalpies by 0.05 eV per atom and volumes by 1.5% on average. Its competing phases and elements may have used any of our builds. Put on one zero, their energies agreed within 0.13 meV per atom in nine of ten, but about one magnetic run in fifty ended in another state."}, "notes": ["A learned potential took the relaxation's first steps, and DFT finished it. No distortion of lower symmetry was looked for, except any that an order of spins or orbitals brings, so the crystal may be unstable against one.", "The values with spin–orbit coupling rest on a further run, with no atom moved. All the others leave it out.", "The hull is built from a list of measured and predicted phases of these elements, in the same method. Most of those were relaxed by a learned potential and then loosely by DFT, which in a few left the potential's cell as it was.", "In our tests the cohesive energies of 22 transition metals missed by 0.4 eV per atom on average, and a compound carries its elements' errors in proportion.", "The states at the Fermi level are averaged over about 0.1 eV.", "A label such as Mg1 counts that element's sites, in the structure's order.", "The formation energy is relative to hcp Mg, fcc Pd (ferromagnetic in r²SCAN, unlike the real metal; the moments lower that metal by about 10 meV per Pd atom) and fcc Pt.", "Our list of phases has no other structure of this formula, so none was compared."], "values": {"formation_energy_eV_per_atom": -0.509, "energy_above_hull_meV_per_atom": 52, "cohesive_energy_eV_per_atom": 4.05, "band_gap_eV": 0.0, "states_at_fermi_level_per_eV_per_atom": 0.5, "unenhanced_sommerfeld_coefficient_mJ_per_K2_per_mol_of_atoms": 1.18, "density_g_per_cm3": 9.76, "volume_Å3_per_atom": 15.42, "magnetic_order": "none", "formation_energy_with_spin_orbit_eV_per_atom": -0.504, "band_gap_with_spin_orbit_eV": 0.0, "states_at_fermi_level_with_spin_orbit_per_eV_per_atom": 0.51, "dimensions_of_bonding": 3, "is_polar": false, "nearest_neighbours_Å": {"Mg–Pd": 2.64, "Pd–Pd": 2.72, "Pd–Pt": 2.73}, "neighbours": {"Mg1": "8 Pd at 2.64 to 2.86 Å, 1 Pt at 2.76 Å and 3 Mg (2 at 2.97 and 1 at 3.05 Å) [anticuboctahedron]", "Mg2": "11 Pd at 2.71 to 2.85 Å and 1 Mg at 3.05 Å [anticuboctahedron]", "Mg3": "9 Pd at 2.68 to 2.90 Å, 1 Pt at 2.80 Å and 2 Mg at 2.97 Å [anticuboctahedron]", "Pd1 and Pd2": "4 Mg at 2.68 to 2.90 Å, 3 Pt at 2.73 to 2.78 Å and 5 Pd at 2.78 to 2.87 Å [anticuboctahedron]", "Pd3": "5 Mg at 2.71 to 2.82 Å, 6 Pd at 2.77 to 2.87 Å and 1 Pt at 2.91 Å [anticuboctahedron]", "Pd4": "8 Pd at 2.72 to 2.81 Å and 4 Mg (1 at 2.75, 2 at 2.79 and 1 at 2.88 Å) [anticuboctahedron]", "Pd5": "4 Mg (1 at 2.64, 1 at 2.74 and 2 at 2.75 Å), 7 Pd at 2.77 to 2.93 Å and 1 Pt at 2.78 Å [anticuboctahedron]", "Pd6": "5 Pd at 2.72 to 2.93 Å and 7 Mg at 2.77 to 2.86 Å [anticuboctahedron]", "Pt": "8 Pd at 2.73 to 2.91 Å, 2 Pt at 2.76 Å and 2 Mg at 2.76 and 2.80 Å [anticuboctahedron]"}, "lowest_mixture_of_other_formulas": [{"formula": "MgPd2", "space_group": "Pnma", "share_of_atoms": 0.6, "formation_energy_eV_per_atom": -0.587, "structure_is_from": "the Materials Project"}, {"formula": "MgPd3", "space_group": "I4/mmm", "share_of_atoms": 0.267, "formation_energy_eV_per_atom": -0.471, "structure_is_from": "the Materials Project"}, {"formula": "MgPt3", "space_group": "Pm-3m", "share_of_atoms": 0.133, "formation_energy_eV_per_atom": -0.625, "structure_is_from": "the Materials Project"}], "energy_above_that_mixture_meV_per_atom": 52}, "structure": {"cell": {"a": 7.433, "b": 4.547, "c": 9.767, "beta": 110.9}, "sites": [["Mg", "2e", 0.0751, 0.25, 0.2277], ["Mg", "2e", 0.3012, 0.25, 0.0216], ["Mg", "2e", 0.681, 0.25, 0.6161], ["Pd", "2e", 0.0988, 0.25, 0.7294], ["Pd", "2e", 0.2963, 0.25, 0.5351], ["Pd", "2e", 0.4813, 0.25, 0.323], ["Pd", "2e", 0.503, 0.25, 0.8346], ["Pd", "2e", 0.6955, 0.25, 0.1353], ["Pd", "2e", 0.8938, 0.25, 0.924], ["Pt", "2e", 0.9007, 0.25, 0.4348]], "relaxed_in": "r²SCAN", "before_relaxation": {"source": "a calculated one from the Alexandria database", "space_group": "P2_1/m", "cell": {"a": 7.495, "b": 4.591, "c": 9.848, "beta": 110.74}, "sites": [["Mg", "2e", 0.0755, 0.25, 0.2278], ["Mg", "2e", 0.3022, 0.25, 0.0223], ["Mg", "2e", 0.6821, 0.25, 0.6172], ["Pd", "2e", 0.0991, 0.25, 0.7302], ["Pd", "2e", 0.2965, 0.25, 0.5348], ["Pd", "2e", 0.4822, 0.25, 0.3238], ["Pd", "2e", 0.5037, 0.25, 0.8346], ["Pd", "2e", 0.696, 0.25, 0.1356], ["Pd", "2e", 0.8945, 0.25, 0.9242], ["Pt", "2e", 0.9011, 0.25, 0.4354]]}}, "notes_on_the_results": {"notes": ["No lower state came from starting with parallel or opposed spins."]}, "run_times": {"relaxation_and_ground_state": ["The learned potential PET-MAD, first guess at the structure, which DFT may not use (20 atoms): 14 s on 4 vCPUs (Intel Xeon).", "r²SCAN single point (20 atoms, 36 k-points, spin-polarised): 49 s on 4 vCPUs (Intel Xeon).", "r²SCAN single point, 12 runs: from 10 s (20 atoms, 120 k-points, spin-polarised, light settings) to 63 s (40 atoms, 60 k-points, spin-polarised, light settings) on 16 vCPUs, summing to 6.3 min.", "r²SCAN relaxation (20 atoms, 120 k-points, 5 steps): 19 s on 16 vCPUs (Intel Xeon).", "r²SCAN single point with band energies (20 atoms, 144 k-points, bands at 234 k-points): 21 s on 16 vCPUs (AMD EPYC).", "r²SCAN single point with density of states (20 atoms, 60 k-points, 480-point k-mesh for the density of states): 30 s on 16 vCPUs (Intel Xeon).", "r²SCAN+SOC single point with density of states (20 atoms, 60 k-points, 480-point k-mesh for the density of states): 2.0 min on 16 vCPUs (Intel Xeon).", "Together these used 2.6 vCPU-hours."]}}